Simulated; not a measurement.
{"fragment": "H2", "formula": "H2", "covered_by": "Si*, 12 in the cell, or 7.6 a nm²", "face": "IrSi(011)", "about": "Part of a network of reactions for the thermal atomic layer deposition of IrSi on itself. The slab was cut from the crystal at rev-vdW-DF2's lattice (a = 5.556, b = 3.295, c = 6.265 Å), and is 7.4 Å thick, with its lowest 50% of atoms held and Si outermost. In rev-vdW-DF2 it had the lowest surface energy, by only 1 to 3%, of 38 endings of 9 low-index faces that aren't polar, each in its smallest cell, at chemical potentials midway between those of the film's equilibria with its two neighbouring solids. In rev-vdW-DF2's tests of this slab with Cl, CO and an adatom, a finer k-mesh than the energies' moved an energy of adsorption by up to 0.03 eV (1.6%), and more held layers by 0.07 eV (4.1%), where the percentages are of those energies' mean size.", "method": "Plane-wave PAW DFT in our DFT code. rev-vdW-DF2 made the structures and vibrations, from starts that learned potentials proposed, and r²SCAN+rVV10, optB88-vdW and RPBE are single points on those structures. optB88-vdW is close kin to rev-vdW-DF2, so their agreement shows little. RPBE has no dispersion, so it binds large fragments too weakly, to the slab and to each other. A star marks what is adsorbed. Energies are electronic, with no zero-point energy unless they say so. PET-MAD ran with D3 dispersion. The slab is Ir48Si48, with its lowest 48 atoms held, in a cell of 1.57 nm² by 25 Å, with a dipole correction. Its k-mesh is 2×2 shifted for structures and 2×2 shifted for energies, which are extrapolated from a Gaussian smearing of 0.2 eV. Each energy had a search for lower electronic states. rev-vdW-DF2's also tested for a magnet, and the other methods have spin only where it found one. In a bond or a structure the slab's atoms are marked (s) and the layer's (l), and z is from the slab's highest atom under the layer alone. Atoms count as bonded within 1.22 times the sum of their covalent radii plus 0.1 Å, and hollows of different stacking aren't told apart. Wavenumbers are with the slab held still, so by the reduced mass the stretch of a bond to one of its atoms is too low, by up to about half where that atom is much the lighter. The layer is held still too, so the stretch of a heavy atom's bond to one of its light atoms can be several times too low. The layer serves as the surface. Its atoms stay near their places in the lowest arrangement found in which all touch the slab, and none of the slab's moves by over about 1.8 Å. Each energy is taken against that layer alone. Whatever the equation names is added to the whole layer. Whether such a layer would form, or last at a process's temperature, isn't tested here.", "the_layer_alone_in_rev-vdW-DF2": {"copies_by_their_bonds": {"Si to 2 Ir and 1 Si": 8, "Si to 2 Ir": 4}, "contacts_of_bonding_length_between_copies": {"Si–Si": 12}}, "known_errors": ["Against 9 binding energies of H, O and small molecules on Ru, Rh and Ir, derived from measurements, the mean absolute error was 0.33 eV (29% of the mean size) in rev-vdW-DF2, 0.49 (43%) in r²SCAN+rVV10, 0.33 (29%) in optB88-vdW and 0.29 (25%) in RPBE. In rev-vdW-DF2, all of them were too strong. RPBE's error is mostly that of NH₃ and two alkanes, which it binds too weakly or not at all. In rev-vdW-DF2, 7 differences between them of over 0.2 eV (0.61 on average) were 25% off, and 100% had the right sign. So rev-vdW-DF2 missed our pass mark (0.2 eV and 25%, with differences under 50% off and 85% right in sign). Trends between faces are barely tested. No measured case had a halogen, a precursor or a large ligand, or was on Mo or a compound.", "That check is of clean faces. Among spectators only two values were checked, water's binding among O on Ru and CO's barrier to burning among O on Rh (with 0.44 of a layer, against the measured 0.5), and the mean absolute error was 0.18 eV (20% of the mean size) in rev-vdW-DF2, 0.33 (37%) in r²SCAN+rVV10, 0.18 (21%) in optB88-vdW and 0.27 (30%) in RPBE. These are too few for a pass.", "A lower arrangement may exist. A fragment that is no step's reactant has seldom had such a start.", "Of 161 random states and tops on covered faces, a search twice as long from another seed found one lower by over 0.1 eV for 29 (18%), by 1.12 eV at most, and only a higher one for 25. It found one for 1 of the 2 that had none.", "In 14 random cases with no spin in the narrower cells, VASP's r²SCAN+rVV10 gave the saddles' heights over their two ends within 0.008 eV of this program's on average (1.0% of their mean size), and 0.04 eV at worst."], "search": "The learned potential PET-MAD relaxed 40 starts, and then 16 changes to the lowest. The starts brought the free molecule down onto the layer, so a lower form may lie behind a barrier. Another learned potential relaxed the lowest again, with more starts. DFT relaxed 5 of the proposed structures.", "reaction": "H2(g) → H2*", "its_energy_eV": {"covered": {"rev-vdW-DF2": -0.08, "r²SCAN+rVV10": -0.08, "optB88-vdW": -0.09, "RPBE": 0.04, "range": "0.13 eV, of values near zero (0.01 eV without RPBE)", "signs": "differ, but only by RPBE's"}, "clean": {"rev-vdW-DF2": -0.06, "r²SCAN+rVV10": -0.07, "optB88-vdW": -0.07, "RPBE": 0.02}}, "rise_from_the_clean_face_eV": {"rev-vdW-DF2": -0.02, "r²SCAN+rVV10": -0.01, "optB88-vdW": -0.03, "RPBE": 0.02, "range": "0.05 eV, of values near zero (0.02 eV without RPBE)", "signs": "too near zero to tell"}, "in_rev-vdW-DF2": {"bonded": "no bond to the slab", "bonded_on_the_clean_face": "no bond to the slab", "bonds_to_the_slab_Å": "none, and the nearest contact is 3.18 Å", "own_bonds_Å": {"H1–H2": 0.75}, "bader_charge_e": -0.02, "bader_charges_e": {"H1": -0.01, "H2": -0.01}, "work_function_eV": {"the_layer_alone": 4.72, "with_it": 4.72}, "wavenumbers_cm-1": "54 98 134 146 186 4237", "structure_Å": "H1 0.00 0.00 3.17; H2 0.33 -0.68 3.18"}, "run_times": ["a search for a fragment's layers with the learned potential PET-MAD (132 atoms): 5,184 s on 16 vCPUs (AMD EPYC).", "anneals by molecular dynamics, and relaxations with a learned potential, and not DFT (108 atoms): 85 s on one shared H100.", "relaxations with a learned potential, and not DFT, 2 runs (108 to 110 atoms): 2 to 5 s each on one shared H100.", "rev-vdW-DF2 relaxation of a slab in our DFT code, 9 runs (108 to 110 atoms): 117 to 1,088 s each on 16 vCPUs (AMD EPYC, Intel Xeon).", "rev-vdW-DF2 single point on a slab in our DFT code, with a search for lower electronic states, 4 runs (108 to 110 atoms): 108 to 403 s each on 16 vCPUs (AMD EPYC, Intel Xeon).", "a search for a fragment's poses with the learned potential PET-MAD (110 atoms): 361 s on 16 vCPUs (Intel Xeon).", "r²SCAN+rVV10 single point on a slab in our DFT code, with a search for lower electronic states, 2 runs (108 to 110 atoms): 130 to 137 s each on 16 vCPUs (AMD EPYC).", "optB88-vdW single point on a slab in our DFT code, with a search for lower electronic states, 2 runs (108 to 110 atoms): 44 to 47 s each on 16 vCPUs (AMD EPYC).", "RPBE single point on a slab in our DFT code, with a search for lower electronic states, 2 runs (108 to 110 atoms): 26 to 56 s each on 16 vCPUs (AMD EPYC).", "rev-vdW-DF2 force constants of an adsorbate by finite differences in our DFT code (110 atoms): 318 s on 16 vCPUs (Intel Xeon)."]}